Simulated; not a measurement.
{"formula": "IrSb2", "space_group": "Pnnm", "property": "optical response and colour of a metal", "method": {"name": "r²SCAN", "program": "dft", "known_error": "In our tests on 21 metals, its reflectance near 633 nm missed the measured one by 4 percentage points in the median, but by 19 to 28 in copper, TiN and AuAl₂, and in an earlier test by 38 in VN."}, "notes": ["The spectrum is that of independent particles, without local fields or spin–orbit coupling. The free electrons' damping isn't calculated, but taken as 0.1 eV. The transitions between bands are smeared by 0.1 eV, and their lifetimes, which would smooth peaks and dips, are left out.", "A reflectance is a flat surface's at normal incidence, and the colour is that of its mirror reflection in daylight. They and ε are means over polarisations. The film is free-standing and has that mean ε, and the sunlight is AM1.5G. The sphere is far smaller than the wavelength, and a value for a range is a mean over photon energy.", "The lowest plasmon is taken as the first energy at which ε₁ rises through zero with an ε₂ under 2, or under 5 if that zero is sharp. The strongest peak of energy loss can lie far higher. Over 8 eV ε₁ often grazes zero, so the plasmon can be many eV wide, and another zero could have counted. Its energy hasn't been tested against measurement."], "caution": "The crystal's structure or ground state is in some doubt; see the notes after the results.", "values": {"unscreened_plasma_energy_of_free_electrons_eV": 3.62, "least_unscreened_plasma_energy_over_polarisations_eV": 2.91, "polarisation_of_plasmon_and_onset": "along c", "lowest_plasmon_eV": 18.61, "interband_onset_eV": null, "reflectance_percent": {"450 nm": 45, "550 nm": 40, "633 nm": 41, "650 nm": 41}, "permittivity_at_633_nm": {"ε1": 14, "ε2": 11}, "interband_ε2": {"0.5 eV": 9.7, "0.75 eV": 6.4, "1 eV": 8.9, "1.25 eV": 8.9, "1.5 eV": 9.1, "2 eV": 11, "3 eV": 19, "5 eV": 13}, "colour_CIELAB": {"L*": 70, "a*": 2, "b*": -5, "C*": 6}, "sunlight_absorbed_by_an_opaque_piece_percent": 57, "daylight_through_a_10_nm_film_percent": 32, "width_of_hyperbolic_range_eV": 0.13, "absorption_of_a_small_sphere_in_water_um2_per_um3": {"400 to 700 nm": 6.5, "700 to 1350 nm": 4.9}, "mean_interband_ε2_from_800_to_2500_nm": 8.4}, "structure": {"cell": {"a": 5.587, "b": 6.587, "c": 3.697}, "sites": [["Ir", "2a", 0, 0, 0], ["Sb", "4g", 0.1988, 0.3633, 0]], "relaxed_in": "r²SCAN", "starting_structure": "a calculated one from the Alexandria database"}, "ground_state": {"method": "r²SCAN", "program": "dft", "energy_above_hull_meV_per_atom": 43, "magnetic_order": "none"}, "notes_on_the_results": {"notes": ["The free electrons' plasma energy is 3.62 eV (3.2 along a, 2.9 along b and 4.6 along c). The plasmon is given for light polarised along c, where the crystal conducts best. That polarisation's ε₁ first rises through zero at 0.96 eV, but with an ε₂ of 7.4 that is too damped to count as a plasmon. The lowest zero that is sharp, or has little loss, is the plasmon at 18.61 eV.", "Up to 8 eV, the mean ε₂ of the transitions between bands has a local peak of 26 at 3.6 eV. For light polarised along c, the ε₂ of the transitions between bands is already over 1 at 0.3 eV, the lowest energy that is looked at, so no onset is given. A clear window, in which it stays under 1 just above the plasmon, is looked for only where the plasmon lies under 5 eV.", "At 633 nm, depending on the polarisation, it reflects 42% along a, 43% along b and 39% along c, a contrast of 4 points.", "Between 0.5 and 5 eV, a small sphere of it in water absorbs with its most prominent peak at 0.90 eV, where its cross-section for each volume is 7.3 μm² per μm³ and ε is −3.4 + 6.8i for the polarisation that absorbs most. By 5 eV that cross-section has risen further, to 44. The sphere's plasmon needs ε₁ near −3.5 and a small ε₂.", "From 0.72 eV to 0.85 eV the crystal is hyperbolic: ε₁ is negative for one polarisation and positive for another, and in both larger in size than ε₂. The loss matters least at 0.80 eV, where ε is 4.0 + 14i along a, 12 + 8.6i along b and −11 + 6.4i along c. Its lower end is set by the positive ε₁, and just beyond it ε is 7.3 + 7.3i along b. Its upper end is set by the negative ε₁, and just beyond it ε is −6.1 + 6.5i along c.", "The remaining notes are on the crystal's structure and ground state.", "The crystal lies 43 meV per atom above another structure of this formula, one from the Materials Project in space group P2_1/c."]}, "run_times": {"this_property": ["r²SCAN single point with independent-particle optics (6 atoms, 432 k-points, 216-point k-mesh for the optics, 97 bands, k·p interpolation between the k-points): 77 s on 4 vCPUs (Intel Xeon)."]}}